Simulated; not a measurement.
{"formula": "CrSO4·3H2O", "space_group": "Cc", "property": "electric field gradients and quadrupole couplings", "method": {"name": "r²SCAN+U (U = 1 eV on Cr)", "program": "dft", "known_error": "In our tests on 74 crystals, none a known magnet or with a U, 83 quadrupole couplings lay typically 10% from the measured ones, but small ones can be far off, and in four salts with nearly degenerate d orbitals Fe's Mössbauer splittings were mostly 1.6 to 3 times too large."}, "notes": ["The gradients are for atoms at rest. Vzz is the tensor's principal value of largest size. A coupling is the size of eQVzz/h, for the isotope's tabulated quadrupole moment Q (Stone, IAEA, INDC(NDS)-0833, 2021). A site's number counts its element's sites in the structure's order.", "The gradients are those of the magnetic state, whose order, uneven filling of the orbitals or slight distortion can give a site a gradient or an asymmetry that the structure's symmetry forbids. Where it makes a site's atoms differ, the largest is given. An NQR line leaves out the hyperfine field of that order, which would split it.", "Our tests had no ²H. Where water or a CH₃, NH₃ or NH₄ group turns, a measured coupling is an average, and can be far smaller.", "The remaining notes are on the crystal's structure and ground state.", "In our tests on oxides, the gap in r²SCAN with a U missed measured ones by 0.5 eV on average, and was about as often too wide as too narrow.", "r²SCAN+U can choose the wrong magnetic order, or give one to a crystal that really has none."], "caution": "The crystal's structure or ground state is in some doubt; see the notes after the results.", "structure": {"cell": {"a": 5.629, "b": 13.271, "c": 7.485, "beta": 95.21}, "sites": [["Cr", "4a", 0, 0.134, 0], ["H", "4a", 0.0863, 0.1051, 0.3567], ["H", "4a", 0.0501, 0.3349, 0.5352], ["H", "4a", 0.1855, 0.3092, 0.7253], ["H", "4a", 0.2341, 0.1977, 0.2926], ["H", "4a", 0.3654, 0.0812, 0.7924], ["H", "4a", 0.3894, 0.0252, 0.9793], ["S", "4a", 0.2387, 0.3832, 0.0808], ["O", "4a", 0.021, 0.4406, 0.1118], ["O", "4a", 0.1685, 0.1321, 0.2562], ["O", "4a", 0.1829, 0.3005, 0.9518], ["O", "4a", 0.1996, 0.3091, 0.595], ["O", "4a", 0.3207, 0.0859, 0.9165], ["O", "4a", 0.3313, 0.3351, 0.2544], ["O", "4a", 0.4208, 0.4506, 0.0158]], "relaxed_in": "r²SCAN+U (U = 1 eV on Cr)", "starting_structure": "a measured one from the Crystallography Open Database"}, "values": {"sites": {"Cr": {"Vzz_1e21_V_per_m2": -4.23, "asymmetry": 0.18, "isotope": "53Cr", "quadrupole_coupling_size_MHz": 15.3, "highest_NQR_line_MHz": 7.71}, "H1": {"Vzz_1e21_V_per_m2": 3.18, "asymmetry": 0.12, "isotope": "2H", "quadrupole_coupling_size_MHz": 0.22, "highest_NQR_line_MHz": 0.172}, "H2": {"Vzz_1e21_V_per_m2": 3.47, "asymmetry": 0.13, "isotope": "2H", "quadrupole_coupling_size_MHz": 0.24, "highest_NQR_line_MHz": 0.188}, "H3": {"Vzz_1e21_V_per_m2": 3.16, "asymmetry": 0.13, "isotope": "2H", "quadrupole_coupling_size_MHz": 0.219, "highest_NQR_line_MHz": 0.171}, "H4": {"Vzz_1e21_V_per_m2": 3.75, "asymmetry": 0.11, "isotope": "2H", "quadrupole_coupling_size_MHz": 0.259, "highest_NQR_line_MHz": 0.202}, "H5": {"Vzz_1e21_V_per_m2": 3.17, "asymmetry": 0.1, "isotope": "2H", "quadrupole_coupling_size_MHz": 0.219, "highest_NQR_line_MHz": 0.17}, "H6": {"Vzz_1e21_V_per_m2": 2.87, "asymmetry": 0.14, "isotope": "2H", "quadrupole_coupling_size_MHz": 0.198, "highest_NQR_line_MHz": 0.155}, "S": {"Vzz_1e21_V_per_m2": 1.6, "asymmetry": 0.09, "isotope": "33S", "quadrupole_coupling_size_MHz": 2.69, "highest_NQR_line_MHz": 1.35}, "O1": {"Vzz_1e21_V_per_m2": 13.6, "asymmetry": 0.19, "Vzz_axis": "towards a neighbouring S", "isotope": "17O", "quadrupole_coupling_size_MHz": 8.45, "highest_NQR_line_MHz": 2.51}, "O2": {"Vzz_1e21_V_per_m2": -13.8, "asymmetry": 0.7, "Vzz_axis": "at 84° to the line to its nearest atom, an H", "isotope": "17O", "quadrupole_coupling_size_MHz": 8.53, "highest_NQR_line_MHz": 2.37}, "O3": {"Vzz_1e21_V_per_m2": 13.6, "asymmetry": 0.19, "Vzz_axis": "towards a neighbouring S", "isotope": "17O", "quadrupole_coupling_size_MHz": 8.42, "highest_NQR_line_MHz": 2.51}, "O4": {"Vzz_1e21_V_per_m2": -13.2, "asymmetry": 0.69, "Vzz_axis": "at 84° to the line to its nearest atom, an H", "isotope": "17O", "quadrupole_coupling_size_MHz": 8.15, "highest_NQR_line_MHz": 2.27}, "O5": {"Vzz_1e21_V_per_m2": -11.8, "asymmetry": 0.71, "Vzz_axis": "at 86° to the line to its nearest atom, an H", "isotope": "17O", "quadrupole_coupling_size_MHz": 7.3, "highest_NQR_line_MHz": 2.03}, "O6": {"Vzz_1e21_V_per_m2": 14.3, "asymmetry": 0.22, "Vzz_axis": "towards a neighbouring S", "isotope": "17O", "quadrupole_coupling_size_MHz": 8.88, "highest_NQR_line_MHz": 2.64}, "O7": {"Vzz_1e21_V_per_m2": 13.6, "asymmetry": 0.11, "Vzz_axis": "towards a neighbouring S", "isotope": "17O", "quadrupole_coupling_size_MHz": 8.39, "highest_NQR_line_MHz": 2.51}}}, "ground_state": {"method": "r²SCAN+U", "program": "dft", "energy_above_hull_meV_per_atom": 62, "magnetic_order": "antiferromagnetic"}, "notes_on_the_results": {"notes": ["By Löwdin's projections, O1's p orbital along the axis of Vzz holds 1.44 electrons, and the two across it 1.79 each on average; O2's p orbital along the axis of Vzz holds 1.93 electrons, and the two across it 1.57 each on average; O6's p orbital along the axis of Vzz holds 1.45 electrons, and the two across it 1.81 each on average. These counts move charge from anions to cations, so they compare only between sites with like neighbours, and to about 0.03 electron. In our tests such counts followed large changes of a gradient, but not always those of about 10%.", "The remaining notes are on the crystal's structure and ground state.", "The electrons with a U may settle in several states, and this is the lowest that a search found in this cell."]}, "run_times": {"this_property": ["r²SCAN+U single point with electric field gradients (60 atoms, 80 k-points, spin-polarised): 2.3 min on 16 vCPUs (AMD EPYC).", "r²SCAN+U single point (60 atoms, 80 k-points, spin-polarised): 2.4 min on 16 vCPUs (AMD EPYC).", "Together these used 75 vCPU-minutes."]}}